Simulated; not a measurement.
{"material": "GaAs/Hg₀.₃₁₂₅Zn₀.₆₈₇₅S on GaAs(110)", "family": "junctions between semiconductors of different families", "design": {"substrate": "GaAs", "face": "110", "first": "GaAs", "second": "Hg0.3125Zn0.6875S"}, "junction": "GaAs/Hg₀.₃₁₂₅Zn₀.₆₈₇₅S on GaAs(110)", "substrate": "GaAs", "face": "110", "method": "VASP. Each layer is strained to the substrate's lattice and relaxed in r²SCAN+rVV10. Its band edges are HSE06's, plus the shift that spin–orbit coupling gives the valence edge in r²SCAN. A superlattice of the two, relaxed in r²SCAN, lines them up. An alloy's conduction edge is the centre of its lowest unfolded valley. Its valence edge comes from the centre of its cell's three top levels, split again by the standard three-band formula, with its parents' calculated splitting under this strain and the cell's own strength of spin–orbit coupling.", "check_against_measurements": {"summary": "Against 14 measured junctions between families, the barrier for holes missed by 0.38 eV on average and by up to 0.75. Ten have germanium or its tin alloy as one side, six of them from one laboratory, and all ten steps came out too large in size. Only two join a III–V to a II–VI, and both came out about 0.2 eV too small. The other two, with silicon and copper chloride, came out 0.6 eV too small, and silicon-rich layers were left out of these rules after that was seen. Ten were measured on (001), where the offset depends on the interface's make-up, and all were calculated on (110). Barriers for electrons missed by 0.34 on average, their changes were no better than predicting none, and the gaps weren't scored.", "properties": {"barrier for holes": {"bar": "missed, with values 0.38 eV off on average against a bar of 0.34, though its error in a change is 0.17 where predicting no change has 0.49", "least_change_taken_as_resolved": "0.65 eV"}}, "failed": {"barrier for electrons": "an error in a change of 0.34 eV, against a bar of 0.17 and 0.33 for predicting no change"}}, "limits": "The atoms are at rest and the interfaces abrupt. Each layer is taken as coherent and uniform, whether or not it could be grown so. This method's gaps are mostly too small, by up to about 0.3 eV in cubic III–V compounds, 0.5 in cubic II–VI ones and 0.9 in ZnO, so it can close a narrow gap that is really open. Real interfaces between families mix and dope each other, which is left out. Against the centre of the top levels in cells of 256 atoms, in r²SCAN without spin–orbit coupling, an alloy's valence edge was mostly within 0.04 eV, but up to 0.12 too low in alloys of very unlike anions, whose highest, partly localised level lay up to 0.18 above it. The small cell also mixes the valleys, so the conduction edge can lie 0.3 eV above the cell's lowest level, and is then uncertain by about 0.1.", "definition": "A barrier is the step in energy that a carrier meets in passing from the first layer into the second, as the mean of the superlattice's two interfaces. For electrons it is the second layer's conduction edge less the first's, and for holes the first layer's valence edge less the second's.", "barriers_eV": {"HSE06": {"electrons": -0.504, "holes": 1.006}, "HSE06 with spin–orbit coupling": {"electrons": -0.504, "holes": 1.11}}, "alignment_as_calculated": "of type II, with electrons in the second layer and holes in the first, whose edges lie 0.80 eV apart, though its smaller barrier is near enough to zero for the method's error to change the type", "first_layer": {"material": "GaAs", "cell": "four atoms", "unstrained_a_by_Vegards_law_A": 5.651, "mean_strain_in_plane_percent": 0.0, "strain_along_growth_axis_percent": -0.0, "mean_tensile_stress_in_plane_GPa": -0.0, "mean_bond_lengths_A": {"Ga–As": 2.447}, "band_gap_eV": {"HSE06": 1.412, "HSE06 with spin–orbit coupling": 1.304}, "HSE06_valleys_above_conduction_edge_eV": {"Γ": [-0.0], "L": [0.35, 0.35, 0.35, 0.35], "Δ": [0.62, 0.62, 0.62], "X": [0.65, 0.65, 0.65]}, "r2SCAN_splitting_of_top_two_valence_bands_eV": 0.0, "structure_before_relaxing": {"cell_A": [[3.996, 0.0, 0.0], [0.0, 5.651, 0.0], [0.0, 0.0, 3.996]], "symbols": ["Ga", "As", "Ga", "As"], "positions_A": [[0.0, 0.0, 0.999], [0.0, 1.413, 2.997], [1.998, 2.826, 2.997], [1.998, 4.238, 0.999]]}, "structure_after_relaxing": {"cell_A": [[3.996, 0.0, 0.0], [0.0, 5.651, 0.0], [0.0, 0.0, 3.996]], "symbols": ["Ga", "As", "Ga", "As"], "positions_A": [[0.0, 0.0, 0.999], [0.0, 1.413, 2.997], [1.998, 2.826, 2.997], [1.998, 4.238, 0.999]]}}, "second_layer": {"material": "Hg0.3125Zn0.6875S", "cell": "one special quasirandom structure of 32 atoms", "unstrained_a_by_Vegards_law_A": 5.539, "mean_strain_in_plane_percent": 2.02, "strain_along_growth_axis_percent": -1.96, "mean_tensile_stress_in_plane_GPa": 2.5, "mean_bond_lengths_A": {"Hg–S": 2.551, "Zn–S": 2.36}, "band_gap_eV": {"HSE06": 1.914, "HSE06 with spin–orbit coupling": 1.91}, "HSE06_valleys_above_conduction_edge_eV": {"Γ": [0.0], "L": [1.46, 1.36, 1.56, 1.6], "X": [2.18, 2.18, 2.06], "Δ": [2.26, 2.26, 2.18]}, "splitting_of_top_two_valence_bands_from_its_parents_under_this_strain_eV": 0.146, "small_cells_own_highest_level_above_the_valence_edge_eV": 0.032, "structure_before_relaxing": {"cell_A": [[7.992, 0.0, 0.0], [0.0, 11.302, 0.0], [0.0, 0.0, 7.74]], "symbols": ["Hg", "S", "Zn", "S", "Hg", "S", "Hg", "S", "Zn", "S", "Hg", "S", "Zn", "S", "Zn", "S", "Hg", "S", "Zn", "S", "Zn", "S", "Zn", "S", "Zn", "S", "Zn", "S", "Zn", "S", "Zn", "S"], "positions_A": [[0.0, 0.0, 0.967], [0.0, 1.413, 2.902], [1.998, 2.826, 2.902], [1.998, 4.238, 0.967], [0.0, 0.0, 4.837], [0.0, 1.413, 6.772], [1.998, 2.826, 6.772], [1.998, 4.238, 4.837], [0.0, 5.651, 0.967], [0.0, 7.064, 2.902], [1.998, 8.476, 2.902], [1.998, 9.889, 0.967], [0.0, 5.651, 4.837], [0.0, 7.064, 6.772], [1.998, 8.476, 6.772], [1.998, 9.889, 4.837], [3.996, 0.0, 0.967], [3.996, 1.413, 2.902], [5.994, 2.826, 2.902], [5.994, 4.238, 0.967], [3.996, 0.0, 4.837], [3.996, 1.413, 6.772], [5.994, 2.826, 6.772], [5.994, 4.238, 4.837], [3.996, 5.651, 0.967], [3.996, 7.064, 2.902], [5.994, 8.476, 2.902], [5.994, 9.889, 0.967], [3.996, 5.651, 4.837], [3.996, 7.064, 6.772], [5.994, 8.476, 6.772], [5.994, 9.889, 4.837]]}, "structure_after_relaxing": {"cell_A": [[7.992, 0.0, 0.0], [0.0, 11.302, 0.0], [0.0, 0.0, 7.68]], "symbols": ["Hg", "S", "Zn", "S", "Hg", "S", "Hg", "S", "Zn", "S", "Hg", "S", "Zn", "S", "Zn", "S", "Hg", "S", "Zn", "S", "Zn", "S", "Zn", "S", "Zn", "S", "Zn", "S", "Zn", "S", "Zn", "S"], "positions_A": [[-0.059, -0.029, 1.006], [0.006, 1.702, 2.89], [2.019, 2.948, 2.896], [2.005, 4.419, 1.059], [-0.043, -0.083, 4.762], [-0.136, 1.574, 6.712], [2.044, 2.852, 6.713], [2.002, 4.438, 4.7], [-0.036, 5.644, 0.934], [-0.15, 6.949, 2.89], [2.004, 8.286, 2.916], [1.991, 9.776, 0.852], [-0.033, 5.631, 4.819], [0.002, 7.058, 6.696], [2.023, 8.365, 6.687], [2.138, 9.907, 4.902], [4.033, -0.01, 1.016], [3.997, 1.587, 3.002], [5.979, 2.938, 2.895], [5.979, 4.283, 0.939], [4.035, 0.004, 4.782], [4.161, 1.456, 6.61], [5.98, 2.927, 6.703], [5.989, 4.307, 4.818], [4.028, 5.632, 0.936], [4.138, 6.92, 2.881], [5.969, 8.349, 2.902], [5.986, 9.632, 0.966], [4.028, 5.628, 4.818], [3.995, 7.025, 6.711], [5.972, 8.352, 6.687], [5.855, 9.76, 4.776]]}}, "superlattice_before_relaxing": {"cell_A": [[7.992, 0.0, 0.0], [0.0, 11.302, 0.0], [0.0, 0.0, 31.343]], "symbols": ["Ga", "As", "Ga", "As", "Ga", "As", "Ga", "As", "Ga", "As", "Ga", "As", "Ga", "As", "Ga", "As", "Ga", "As", "Ga", "As", "Ga", "As", "Ga", "As", "Ga", "As", "Ga", "As", "Ga", "As", "Ga", "As", "Ga", "As", "Ga", "As", "Ga", "As", "Ga", "As", "Ga", "As", "Ga", "As", "Ga", "As", "Ga", "As", "Ga", "As", "Ga", "As", "Ga", "As", "Ga", "As", "Ga", "As", "Ga", "As", "Ga", "As", "Ga", "As", "Hg", "S", "Zn", "S", "Hg", "S", "Hg", "S", "Zn", "S", "Hg", "S", "Zn", "S", "Zn", "S", "Hg", "S", "Zn", "S", "Zn", "S", "Zn", "S", "Zn", "S", "Zn", "S", "Zn", "S", "Zn", "S", "Hg", "S", "Zn", "S", "Hg", "S", "Hg", "S", "Zn", "S", "Hg", "S", "Zn", "S", "Zn", "S", "Hg", "S", "Zn", "S", "Zn", "S", "Zn", "S", "Zn", "S", "Zn", "S", "Zn", "S", "Zn", "S"], "positions_A": [[0.0, 0.0, 0.999], [0.0, 1.413, 2.997], [1.998, 2.826, 2.997], [1.998, 4.238, 0.999], [0.0, 0.0, 4.995], [0.0, 1.413, 6.993], [1.998, 2.826, 6.993], [1.998, 4.238, 4.995], [0.0, 0.0, 8.991], [0.0, 1.413, 10.989], [1.998, 2.826, 10.989], [1.998, 4.238, 8.991], [0.0, 0.0, 12.987], [0.0, 1.413, 14.984], [1.998, 2.826, 14.984], [1.998, 4.238, 12.987], [0.0, 5.651, 0.999], [0.0, 7.064, 2.997], [1.998, 8.476, 2.997], [1.998, 9.889, 0.999], [0.0, 5.651, 4.995], [0.0, 7.064, 6.993], [1.998, 8.476, 6.993], [1.998, 9.889, 4.995], [0.0, 5.651, 8.991], [0.0, 7.064, 10.989], [1.998, 8.476, 10.989], [1.998, 9.889, 8.991], [0.0, 5.651, 12.987], [0.0, 7.064, 14.984], [1.998, 8.476, 14.984], [1.998, 9.889, 12.987], [3.996, 0.0, 0.999], [3.996, 1.413, 2.997], [5.994, 2.826, 2.997], [5.994, 4.238, 0.999], [3.996, 0.0, 4.995], [3.996, 1.413, 6.993], [5.994, 2.826, 6.993], [5.994, 4.238, 4.995], [3.996, 0.0, 8.991], [3.996, 1.413, 10.989], [5.994, 2.826, 10.989], [5.994, 4.238, 8.991], [3.996, 0.0, 12.987], [3.996, 1.413, 14.984], [5.994, 2.826, 14.984], [5.994, 4.238, 12.987], [3.996, 5.651, 0.999], [3.996, 7.064, 2.997], [5.994, 8.476, 2.997], [5.994, 9.889, 0.999], [3.996, 5.651, 4.995], [3.996, 7.064, 6.993], [5.994, 8.476, 6.993], [5.994, 9.889, 4.995], [3.996, 5.651, 8.991], [3.996, 7.064, 10.989], [5.994, 8.476, 10.989], [5.994, 9.889, 8.991], [3.996, 5.651, 12.987], [3.996, 7.064, 14.984], [5.994, 8.476, 14.984], [5.994, 9.889, 12.987], [7.933, 11.273, 16.989], [0.006, 1.702, 18.873], [2.019, 2.948, 18.879], [2.005, 4.419, 17.042], [7.948, 11.219, 20.745], [7.856, 1.574, 22.695], [2.044, 2.852, 22.696], [2.002, 4.438, 20.683], [7.956, 5.644, 16.917], [7.842, 6.949, 18.873], [2.004, 8.286, 18.9], [1.991, 9.776, 16.835], [7.959, 5.631, 20.803], [0.002, 7.058, 22.68], [2.023, 8.365, 22.67], [2.138, 9.907, 20.886], [4.033, 11.292, 17.0], [3.997, 1.587, 18.985], [5.979, 2.938, 18.878], [5.979, 4.283, 16.923], [4.035, 0.004, 20.766], [4.161, 1.456, 22.593], [5.98, 2.927, 22.686], [5.989, 4.307, 20.801], [4.028, 5.632, 16.92], [4.138, 6.92, 18.865], [5.969, 8.349, 18.886], [5.986, 9.632, 16.95], [4.028, 5.628, 20.802], [3.995, 7.025, 22.694], [5.972, 8.352, 22.67], [5.855, 9.76, 20.76], [7.933, 11.273, 24.669], [0.006, 1.702, 26.553], [2.019, 2.948, 26.559], [2.005, 4.419, 24.722], [7.948, 11.219, 28.425], [7.856, 1.574, 30.375], [2.044, 2.852, 30.376], [2.002, 4.438, 28.363], [7.956, 5.644, 24.597], [7.842, 6.949, 26.553], [2.004, 8.286, 26.579], [1.991, 9.776, 24.515], [7.959, 5.631, 28.482], [0.002, 7.058, 30.359], [2.023, 8.365, 30.35], [2.138, 9.907, 28.565], [4.033, 11.292, 24.679], [3.997, 1.587, 26.665], [5.979, 2.938, 26.558], [5.979, 4.283, 24.602], [4.035, 0.004, 28.445], [4.161, 1.456, 30.273], [5.98, 2.927, 30.366], [5.989, 4.307, 28.481], [4.028, 5.632, 24.599], [4.138, 6.92, 26.544], [5.969, 8.349, 26.565], [5.986, 9.632, 24.629], [4.028, 5.628, 28.482], [3.995, 7.025, 30.374], [5.972, 8.352, 30.35], [5.855, 9.76, 28.439]]}, "superlattice_after_relaxing": {"cell_A": [[7.992, 0.0, 0.0], [0.0, 11.302, 0.0], [0.0, 0.0, 31.343]], "symbols": ["Ga", "As", "Ga", "As", "Ga", "As", "Ga", "As", "Ga", "As", "Ga", "As", "Ga", "As", "Ga", "As", "Ga", "As", "Ga", "As", "Ga", "As", "Ga", "As", "Ga", "As", "Ga", "As", "Ga", "As", "Ga", "As", "Ga", "As", "Ga", "As", "Ga", "As", "Ga", "As", "Ga", "As", "Ga", "As", "Ga", "As", "Ga", "As", "Ga", "As", "Ga", "As", "Ga", "As", "Ga", "As", "Ga", "As", "Ga", "As", "Ga", "As", "Ga", "As", "Hg", "S", "Zn", "S", "Hg", "S", "Hg", "S", "Zn", "S", "Hg", "S", "Zn", "S", "Zn", "S", "Hg", "S", "Zn", "S", "Zn", "S", "Zn", "S", "Zn", "S", "Zn", "S", "Zn", "S", "Zn", "S", "Hg", "S", "Zn", "S", "Hg", "S", "Hg", "S", "Zn", "S", "Hg", "S", "Zn", "S", "Zn", "S", "Hg", "S", "Zn", "S", "Zn", "S", "Zn", "S", "Zn", "S", "Zn", "S", "Zn", "S", "Zn", "S"], "positions_A": [[-0.024, 0.036, 1.034], [-0.005, 1.538, 2.971], [1.997, 2.95, 3.035], [1.998, 4.467, 1.133], [0.003, 0.143, 4.979], [0.001, 1.557, 6.969], [2.0, 2.964, 7.016], [2.0, 4.365, 5.022], [-0.001, 0.129, 8.943], [-0.0, 1.526, 10.94], [1.999, 2.938, 10.992], [1.999, 4.374, 9.008], [0.0, 0.11, 12.927], [-0.001, 1.62, 14.831], [2.0, 2.989, 14.936], [2.0, 4.402, 12.954], [-0.05, 5.777, 1.0], [-0.006, 7.215, 2.98], [1.995, 8.633, 2.985], [1.992, 9.954, 0.947], [0.001, 5.777, 4.965], [0.0, 7.191, 6.967], [1.999, 8.605, 6.982], [1.998, 10.027, 4.992], [-0.001, 5.787, 8.975], [0.0, 7.215, 10.963], [1.998, 8.624, 10.983], [1.998, 10.024, 8.975], [0.001, 5.809, 12.956], [0.004, 7.068, 15.029], [1.997, 8.474, 14.963], [1.997, 9.993, 13.018], [4.019, 0.015, 1.002], [4.002, 1.538, 2.936], [5.996, 2.971, 2.978], [5.987, 4.321, 0.947], [3.994, 0.143, 4.956], [3.996, 1.553, 6.959], [5.993, 2.965, 6.984], [5.992, 4.368, 4.984], [3.998, 0.129, 8.942], [3.998, 1.523, 10.947], [5.994, 2.941, 10.982], [5.994, 4.369, 8.988], [3.996, 0.108, 12.941], [3.998, 1.613, 14.856], [5.993, 2.981, 14.917], [5.992, 4.408, 12.945], [4.042, 5.773, 1.037], [4.003, 7.227, 2.995], [5.998, 8.631, 3.015], [6.0, 9.904, 0.95], [3.995, 5.781, 4.972], [3.997, 7.192, 6.972], [5.994, 8.606, 6.991], [5.995, 10.038, 5.006], [3.999, 5.787, 8.977], [3.997, 7.217, 10.96], [5.995, 8.624, 11.008], [5.995, 10.02, 8.991], [3.995, 5.813, 12.951], [3.992, 7.073, 15.021], [5.995, 8.457, 15.0], [5.995, 9.993, 13.055], [7.937, 11.335, 16.786], [0.003, 1.548, 18.905], [2.02, 2.765, 18.88], [2.004, 4.195, 16.952], [7.951, 11.061, 20.748], [7.854, 1.423, 22.708], [2.038, 2.712, 22.668], [2.001, 4.299, 20.651], [7.966, 5.537, 16.929], [7.847, 6.805, 18.902], [2.011, 8.148, 18.877], [1.996, 9.741, 16.894], [7.958, 5.488, 20.826], [0.004, 6.907, 22.706], [2.021, 8.225, 22.678], [2.14, 9.748, 20.889], [4.037, 11.359, 16.842], [3.998, 1.437, 19.043], [5.976, 2.756, 18.926], [5.987, 4.15, 16.955], [4.038, -0.149, 20.797], [4.155, 1.306, 22.629], [5.977, 2.775, 22.703], [5.989, 4.165, 20.821], [4.018, 5.527, 16.902], [4.137, 6.764, 18.879], [5.967, 8.208, 18.879], [5.989, 9.627, 17.026], [4.029, 5.485, 20.823], [3.99, 6.874, 22.718], [5.972, 8.199, 22.676], [5.855, 9.601, 20.771], [7.932, 11.153, 24.702], [0.004, 1.572, 26.598], [2.016, 2.826, 26.579], [2.004, 4.263, 24.721], [7.957, 11.098, 28.467], [7.882, 1.386, 30.488], [2.058, 2.842, 30.55], [2.0, 4.292, 28.392], [7.958, 5.491, 24.62], [7.836, 6.799, 26.575], [2.003, 8.129, 26.57], [1.985, 9.638, 24.525], [7.961, 5.488, 28.507], [-0.001, 7.04, 30.335], [2.022, 8.399, 30.423], [2.14, 9.786, 28.531], [4.024, 11.155, 24.726], [3.996, 1.465, 26.707], [5.978, 2.813, 26.575], [5.978, 4.137, 24.616], [4.031, -0.123, 28.468], [4.126, 1.272, 30.361], [5.974, 2.768, 30.418], [5.99, 4.15, 28.515], [4.024, 5.482, 24.623], [4.141, 6.769, 26.573], [5.967, 8.208, 26.545], [5.986, 9.496, 24.625], [4.025, 5.485, 28.517], [3.996, 7.004, 30.367], [5.971, 8.395, 30.377], [5.854, 9.658, 28.384]]}, "run_times": ["r²SCAN+rVV10 relaxation of a strained layer in VASP, 2 runs (4 to 32 atoms): 31 to 2,211 s each on 16 vCPUs (AMD EPYC).", "r²SCAN and HSE06 levels of a strained layer in VASP, 2 runs (4 to 32 atoms): 118 to 1,106 s each on 16 vCPUs (AMD EPYC).", "r²SCAN levels of a strained layer, without and with spin–orbit coupling, in VASP, 2 runs (4 to 32 atoms): 30 to 633 s each on 16 vCPUs (AMD EPYC, Intel Xeon).", "r²SCAN relaxation of the superlattice in VASP (128 atoms): 5,161 s on 60 vCPUs (AMD EPYC)."]}